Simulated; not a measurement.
{"formula": "MnPtSb", "space_group": "F-43m", "property": "Mössbauer parameters", "of": {"nucleus": "121Sb"}, "method": {"name": "r²SCAN", "program": "dft", "known_error": "In our tests its isomer shifts missed 16 measured ones by 0.5 mm/s on average, and its quadrupole couplings missed 83 measured ones of various elements, three of them Sb's, by 10% in the median."}, "notes": ["The parameters are for atoms at rest.", "The hyperfine field rests on the calculated magnetic order, leaves out its orbital and dipolar parts, and isn't given as a value. At Sb in Pd₂MnSb it was 15% too large (Phys. Rev. C 13, OSTI 7362589).", "The isomer shift is against InSb, from the density at the nucleus by a straight line that is fitted to measured shifts. In our tests that line put InSb itself at +0.47 mm/s, and not at zero. How well it ranks similar crystals hasn't been tested.", "The values leave out spin–orbit coupling.", "The remaining notes are on the crystal's structure and ground state.", "r²SCAN can give a metal moments that are too large, or that the real one lacks, and can choose the wrong order.", "r²SCAN's large moments on Mn made several metals' volumes over 5% too large in our tests."], "caution": "The crystal's structure or ground state is in some doubt; see the notes after the results.", "values": {"sites": {"Sb": {"isomer_shift_mm_per_s": 1.4, "quadrupole_coupling_mm_per_s": 0, "contact_hyperfine_field_T": null}}}, "structure": {"cell": {"a": 6.213}, "sites": [["Mn", "4a", 0, 0, 0], ["Pt", "4c", 0.25, 0.25, 0.25], ["Sb", "4b", 0.5, 0.5, 0.5]], "relaxed_in": "r²SCAN", "starting_structure": "a measured one from the Crystallography Open Database"}, "ground_state": {"method": "r²SCAN", "program": "dft", "energy_above_hull_meV_per_atom": 0, "magnetic_order": "ferromagnetic"}, "notes_on_the_results": {"notes": ["At Sb the calculation gives a contact hyperfine field of +40.3 T, counted as positive along the crystal's net spin moment.", "By Löwdin's projections, Sb's valence shell holds 1.69 s and 3.73 p electrons. These counts move charge from anions to cations, so they compare only between sites with like neighbours, and to about 0.03 electron. In a few test crystals an s electron was worth about −19 mm/s of shift, and a p electron +1.", "The remaining notes are on the crystal's structure and ground state.", "Learned potentials relaxed some other structures of this formula and put them higher, and DFT didn't calculate them, so one may still be lower."]}, "run_times": {"this_property": ["r²SCAN single point with electric field gradients (3 atoms, 26×26×26 k-mesh, spin-polarised): 29 s on 16 vCPUs (AMD EPYC).", "r²SCAN single point with electric field gradients (3 atoms, 19×19×19 k-mesh, spin-polarised): 36 s on 4 vCPUs (AMD EPYC).", "r²SCAN single point (3 atoms, 15×15×15 k-mesh, spin-polarised): 19 s on 4 vCPUs (AMD EPYC).", "Together these used 11 vCPU-minutes."]}}